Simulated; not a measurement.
{"formula": "Y3Ir2Al3", "space_group": "Pnma", "property": "plasma frequency and Fermi velocity", "method": {"name": "r²SCAN", "program": "The DFT code and BoltzTraP2 26.3.1", "known_error": "In our tests on 28 metals, its plasma frequencies missed the measured ones by 13% in the median and were mostly too high, most of all in the magnets Fe and FeSn, at 1.7 and 2.6 times the measured."}, "notes": ["BoltzTraP2 interpolated the bands from 1020 irreducible k-points. The sums over the Fermi surface are at 300 K, without spin–orbit coupling. The plasma frequency is Drude's, unscreened. All electrons are taken to have one mean free path λ, which isn't calculated. Correlations that make electrons heavier are left out."], "structure": {"cell": {"a": 7.679, "b": 15.053, "c": 5.832}, "sites": [["Y", "4c", 0.1664, 0.25, 0.1327], ["Y", "8d", 0.0323, 0.1085, 0.6085], ["Ir", "8d", 0.1355, 0.6052, 0.8724], ["Al", "4c", 0.3249, 0.25, 0.6141], ["Al", "8d", 0.1592, 0.036, 0.0987]], "relaxed_in": "r²SCAN", "starting_structure": "a calculated one from the Alexandria database"}, "values": {"plasma_frequency_eV": 1.8, "rms_fermi_velocity_1e5_m_per_s": 1.85, "resistivity_times_mean_free_path_1e-16_ohm_m2": 30.9, "lowest_plasma_frequency_eV": 1.56, "highest_plasma_frequency_eV": 2.15, "resistivity_times_mean_free_path_along_best_axis_1e-16_ohm_m2": 22.8, "resistivity_times_mean_free_path_along_worst_axis_1e-16_ohm_m2": 38.9}, "ground_state": {"method": "r²SCAN", "program": "dft", "energy_above_hull_meV_per_atom": 66, "magnetic_order": "none"}, "notes_on_the_results": {"notes": ["The plasma frequency is 2.15 eV along a, 1.64 along c and 1.56 along b, with a root mean square of 1.80. On their own k-mesh, these sums have 0.77 states per eV and atom at the Fermi level.", "The resistivity times λ is 22.8 × 10⁻¹⁶ Ω m² along a, 36.4 along c and 38.9 along b, with a harmonic mean of 30.9."]}, "run_times": {"this_property": ["r²SCAN single point with band energies, 10 runs (32 atoms, 64 k-points): from 41 s (bands at 64 k-points) to 4.6 min (bands at 320 k-points) on 16 vCPUs, summing to 23 min.", "BoltzTraP2, band interpolation and Boltzmann transport, 5 runs (32 atoms): from 2 s (17 bands, 32 irreducible k-points) to 5 s (18 bands, 1,020 irreducible k-points) on 4 vCPUs (AMD EPYC), summing to 14 s.", "Together these used 6.1 vCPU-hours."]}}